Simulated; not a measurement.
{"material": "amorphous SiO₂/largely crystalline HfO₂ with an oxide layer of 75% Sm and 25% Ga", "family": "dipole layers between amorphous silica and largely crystalline hafnia", "design": {"dopant": "Sm", "codopant": "Ga", "share": 25}, "added_cations_1e14_per_cm2": {"Ga": 1.81, "Sm": 5.44}, "method": "Learned potentials made this structure. NEP89 quenched the two films, and PET-MAD relaxed them, and then, with every mass set to 25 u, melted the middle of the stack at 5000 K, held it at 3200 K for 4.5 ps, cooled it to 1400 K in 9 ps and then to 100 K, and relaxed it. r²SCAN in our DFT code at 500 eV (PAW, Γ point, dipole correction) then relaxed it for up to 12 steps, towards 0.12 eV/Å. Atoms tagged 0 stayed where the potentials put them, and those tagged 2 moved as one body. The undoped stacks' and crystalline oxides' values were calculated beforehand in our DFT code, with the same PAW files. A threshold shift is the vacuum step of a blank, which is the same stack with a layer of HfO₂, less this stack's. The learned potential is poor for open 4f shells, so it melted Y in place of Sm, and only the DFT relaxation tells the two apart. There Sm is trivalent, with its 4f electrons held in the core, so their levels are left out of the gap.", "check_against_measurements": "This method missed its check: for six elements, differences between mean shifts were 0.32 V off, where 0.25 was allowed and predicting no change gives 0.44. That supports a large change's direction, and not its size. The other quantities are unchecked. No measured shift was compared for Ga. No measured shift was compared for Sm.", "limits": "There is no silicon channel, gate metal or fixed charge, and the layer was put at the interface by hand. The potentials have no explicit long-range electrostatics. PET-MAD's energies favour large dipoles more than r²SCAN's do, so it probably exaggerates differences between layers. The slab's free faces can set its gap. The melt's height is fixed by an assumed volume for each oxide, which the added thickness mostly repeats.", "note": "This is one small glass. Its step scatters from glass to glass by 0.6 to 1.2 V, depending on the layer, so only the mean of many is a prediction. A state's shares are as our DFT code divides it among the atoms, and another division would give other shares.", "caution": "Some of these results are doubtful; see the notes after them.", "zero_of_the_shifts": "The blank only adds HfO₂ to HfO₂, which should shift nothing, yet its vacuum step lies 0.26 ± 0.05 V from that of the stack with no layer, for an unknown cause. So the zero of these shifts is unsure by about that much, and those from the blank were mostly more negative than the measured ones.", "threshold_shift_of_all_cells_V": {"mean": -0.354, "standard_error": 0.072, "cells": 126, "mean_from_the_stack_with_no_layer": -0.102}, "r2SCAN": {"vacuum_step_hafnia_less_silica_eV": -0.986, "slab_gap_eV": 4.19, "highest_filled_state_shares": {"Si": 0.0, "O": 0.95, "Hf": 0.04, "Sm": 0.0, "Ga": 0.0}, "lowest_empty_state_shares": {"Si": 0.03, "O": 0.48, "Hf": 0.08, "Sm": 0.41, "Ga": 0.01}, "threshold_shift_V": -1.319, "largest_force_left_eV_per_angstrom": 0.097, "dopants": {"Ga": {"effective_coordination_number": 4.23, "oxygen_bond_angstrom": 1.886, "share_of_its_oxygens_on_Si": 0.0, "share_of_its_oxygens_on_Hf": 0.78}, "Sm": {"effective_coordination_number": 5.86, "oxygen_bond_angstrom": 2.356, "share_of_its_oxygens_on_Si": 0.33, "share_of_its_oxygens_on_Hf": 0.74}}, "Si_O_Si_bridges": 42, "oxygens_on_one_Si": 12, "O_O_bonds": 0}, "structure_from_the_learned_potentials": {"cell_angstrom": [10.5, 10.5, 29.0], "elements": "Si O Si Si Si O O Si O O Si O O O O O Si O Si O O O O Si O Si Si O O O O Si O O O Si Si Si O O O Si Si Si Si O Si O O O O O O Si O O Si O O O O O O O O O Si O O Si O O Hf Hf O O O O Hf O Hf O O O O O O O Hf O O O O Hf Hf O O O Hf Hf O O Hf Hf O O O Hf O O O O O O O Hf Hf O Hf O O O O O O O O Hf O Hf O Hf Hf O O Hf O Hf O Hf O Hf Hf O Sm O O Sm O Sm O Sm O Sm Ga O O O Ga O O O O Sm", "tags": "00010100000110000111010101100011010000111011011010101100001101001110101121222121112211121121222212212221221122112221221111221112121121122122111111111111111111111111", "positions_angstrom": [[4.517, 4.554, 6.06], [3.075, 4.313, 6.754], [4.161, 9.939, 6.078], [8.684, 0.368, 15.219], [8.043, 7.101, 6.143], [4.354, 0.734, 10.058], [4.951, 3.144, 5.404], [3.866, 0.668, 8.558], [1.1, 3.578, 8.42], [8.564, 9.489, 8.509], [5.426, 1.963, 6.421], [8.747, 10.037, 11.107], [0.129, 3.61, 12.844], [9.339, 2.092, 8.149], [1.422, 2.11, 6.313], [8.844, 5.83, 5.547], [1.598, 0.598, 6.894], [1.463, 7.857, 17.986], [3.669, 0.638, 11.511], [9.094, 8.608, 13.363], [9.036, 8.365, 6.205], [0.228, 5.488, 10.854], [6.899, 2.22, 6.986], [3.772, 7.669, 14.836], [2.257, 0.732, 8.372], [6.146, 7.097, 10.77], [8.734, 8.847, 9.996], [7.51, 6.721, 7.641], [4.508, 1.939, 7.775], [8.569, 0.456, 6.252], [8.745, 5.316, 18.158], [9.913, 7.32, 13.889], [5.689, 4.797, 7.167], [6.827, 4.478, 14.056], [2.621, 10.382, 5.858], [6.006, 6.187, 7.94], [9.541, 4.578, 6.262], [8.461, 1.982, 6.767], [4.806, 7.963, 11.051], [5.828, 6.074, 9.548], [10.106, 7.977, 10.291], [9.264, 9.726, 7.042], [0.63, 7.021, 11.141], [7.544, 5.393, 12.964], [1.624, 3.633, 6.867], [0.107, 0.332, 12.813], [9.219, 10.072, 12.64], [5.227, 0.574, 5.606], [7.405, 7.992, 10.323], [0.638, 4.596, 6.003], [8.367, 4.617, 11.816], [5.017, 7.252, 7.219], [8.126, 0.342, 13.598], [3.321, 8.179, 11.673], [9.304, 4.631, 7.896], [4.519, 5.859, 5.069], [5.155, 7.275, 5.592], [0.322, 10.137, 7.086], [3.44, 7.837, 13.262], [2.862, 9.711, 11.545], [6.736, 7.377, 5.208], [0.279, 4.826, 16.494], [4.384, 8.617, 5.171], [4.37, 9.854, 7.717], [8.803, 6.089, 13.844], [9.837, 3.189, 10.346], [9.921, 4.254, 11.546], [8.979, 3.137, 5.746], [2.206, 7.302, 10.869], [10.008, 3.449, 8.781], [4.841, 0.629, 12.576], [6.525, 6.399, 12.2], [3.633, 2.997, 22.41], [0.113, 4.068, 18.456], [8.876, 1.586, 21.925], [3.635, 1.625, 23.885], [1.886, 4.115, 22.108], [0.228, 0.29, 19.43], [0.134, 3.0, 22.406], [7.078, 5.604, 20.065], [5.259, 1.11, 19.962], [2.131, 1.83, 14.762], [5.382, 1.586, 21.924], [3.631, 6.885, 23.856], [4.923, 0.897, 15.679], [0.031, 7.962, 20.206], [3.586, 7.953, 20.049], [1.888, 9.372, 22.096], [1.211, 1.932, 13.124], [3.516, 0.116, 19.913], [7.134, 4.445, 23.929], [0.072, 7.305, 15.345], [3.63, 4.443, 23.931], [0.137, 8.255, 22.377], [5.382, 5.593, 23.494], [8.882, 4.112, 22.114], [8.411, 1.897, 15.585], [3.64, 9.681, 23.915], [8.887, 0.33, 23.502], [8.859, 6.73, 19.725], [5.382, 4.113, 22.119], [0.136, 4.445, 23.923], [7.136, 8.252, 22.381], [3.663, 3.92, 18.634], [0.133, 6.885, 23.848], [5.379, 6.84, 21.902], [3.637, 2.663, 20.271], [7.146, 4.078, 18.742], [5.391, 9.37, 22.099], [1.886, 6.845, 21.898], [7.156, 0.351, 20.404], [3.839, 3.38, 16.598], [7.131, 1.627, 23.886], [0.138, 9.682, 23.915], [0.136, 1.626, 23.876], [8.948, 1.466, 19.825], [3.638, 8.252, 22.378], [7.131, 6.885, 23.857], [1.633, 6.489, 16.425], [0.155, 5.492, 19.841], [3.471, 6.101, 15.289], [5.497, 2.498, 18.549], [8.878, 6.841, 21.899], [7.14, 9.682, 23.92], [3.616, 5.421, 20.098], [2.232, 5.47, 18.077], [7.342, 2.857, 20.317], [1.885, 5.593, 23.487], [5.377, 7.677, 17.946], [7.131, 2.999, 22.412], [0.126, 2.724, 20.284], [5.264, 6.583, 19.758], [8.883, 5.593, 23.489], [8.396, 8.104, 18.03], [7.104, 8.051, 20.241], [5.389, 0.331, 23.503], [1.89, 1.588, 21.923], [6.815, 7.983, 16.641], [8.886, 9.37, 22.097], [1.889, 0.331, 23.501], [2.517, 0.571, 17.558], [1.893, 1.381, 19.697], [1.838, 6.73, 19.771], [1.818, 2.942, 18.397], [5.815, 10.247, 14.127], [6.908, 3.632, 16.712], [5.313, 8.222, 15.041], [3.626, 9.243, 18.1], [2.578, 1.8, 11.755], [8.646, 4.493, 15.77], [5.702, 10.234, 18.312], [5.32, 4.783, 15.788], [8.418, 0.237, 18.203], [6.671, 1.41, 16.971], [7.283, 9.522, 19.142], [0.546, 7.15, 12.758], [7.135, 6.237, 16.014], [7.397, 9.91, 15.795], [3.229, 1.646, 16.191], [10.042, 10.228, 15.703], [2.808, 8.374, 15.91], [8.962, 2.846, 18.279], [5.334, 5.104, 18.204], [10.312, 9.486, 17.721]]}, "structure_after_r2SCAN": {"cell_angstrom": [10.5, 10.5, 29.0], "elements": "Si O Si Si Si O O Si O O Si O O O O O Si O Si O O O O Si O Si Si O O O O Si O O O Si Si Si O O O Si Si Si Si O Si O O O O O O Si O O Si O O O O O O O O O Si O O Si O O Hf Hf O O O O Hf O Hf O O O O O O O Hf O O O O Hf Hf O O O Hf Hf O O Hf Hf O O O Hf O O O O O O O Hf Hf O Hf O O O O O O O O Hf O Hf O Hf Hf O O Hf O Hf O Hf O Hf Hf O Sm O O Sm O Sm O Sm O Sm Ga O O O Ga O O O O Sm", "tags": "00010100000110000111010101100011010000111011011010101100001101001110101121222121112211121121222212212221221122112221221111221112121121122122111111111111111111111111", "positions_angstrom": [[4.517, 4.554, 6.06], [3.075, 4.313, 6.754], [4.161, 9.939, 6.078], [8.217, 0.817, 15.208], [8.043, 7.101, 6.143], [4.264, 0.826, 10.084], [4.951, 3.144, 5.404], [3.866, 0.668, 8.558], [1.1, 3.578, 8.42], [8.564, 9.489, 8.509], [5.426, 1.963, 6.421], [8.446, 10.257, 11.11], [-0.154, 3.745, 12.88], [9.339, 2.092, 8.149], [1.422, 2.11, 6.313], [8.844, 5.83, 5.547], [1.598, 0.598, 6.894], [1.124, 8.463, 18.083], [3.405, 0.847, 11.458], [8.693, 8.867, 13.37], [9.036, 8.365, 6.205], [-0.057, 5.712, 11.045], [6.899, 2.22, 6.986], [3.381, 8.001, 14.914], [2.257, 0.732, 8.372], [5.948, 7.252, 10.726], [8.54, 9.018, 10.057], [7.51, 6.721, 7.641], [4.508, 1.939, 7.775], [8.569, 0.456, 6.252], [8.475, 5.968, 18.44], [9.565, 7.638, 13.95], [5.689, 4.797, 7.167], [6.516, 4.829, 14.135], [2.621, 10.382, 5.858], [6.006, 6.187, 7.94], [9.541, 4.578, 6.262], [8.461, 1.982, 6.767], [4.558, 8.053, 10.98], [5.753, 6.153, 9.54], [9.892, 8.179, 10.45], [9.264, 9.726, 7.042], [0.392, 7.231, 11.317], [7.298, 5.596, 12.979], [1.624, 3.633, 6.867], [-0.234, 0.55, 12.84], [8.844, 10.343, 12.676], [5.227, 0.574, 5.606], [7.166, 8.199, 10.279], [0.638, 4.596, 6.003], [8.083, 4.693, 11.883], [5.017, 7.252, 7.219], [7.739, 0.653, 13.591], [3.126, 8.372, 11.676], [9.304, 4.631, 7.896], [4.519, 5.859, 5.069], [5.155, 7.275, 5.592], [0.322, 10.137, 7.086], [3.327, 8.242, 13.3], [2.657, 9.887, 11.456], [6.736, 7.377, 5.208], [-0.022, 5.345, 16.682], [4.384, 8.617, 5.171], [4.37, 9.854, 7.717], [8.566, 6.322, 13.809], [9.721, 3.38, 10.346], [9.65, 4.41, 11.587], [8.979, 3.137, 5.746], [1.976, 7.429, 11.022], [10.008, 3.449, 8.781], [4.45, 0.991, 12.638], [6.333, 6.602, 12.163], [3.284, 3.752, 22.579], [-0.216, 4.748, 18.69], [8.527, 2.341, 22.094], [3.286, 2.38, 24.054], [1.537, 4.87, 22.277], [-0.192, 1.022, 19.716], [-0.215, 3.755, 22.575], [6.708, 6.327, 20.194], [4.875, 1.757, 20.161], [1.821, 2.214, 14.738], [5.033, 2.341, 22.093], [3.282, 7.639, 24.025], [4.284, 1.054, 15.993], [-0.282, 8.682, 20.367], [3.26, 8.658, 20.157], [1.539, 10.126, 22.265], [0.946, 2.105, 13.072], [3.088, 0.847, 19.929], [6.785, 5.2, 24.098], [-0.37, 7.725, 15.437], [3.281, 5.197, 24.1], [-0.212, 9.01, 22.546], [5.033, 6.348, 23.663], [8.533, 4.867, 22.283], [7.891, 2.35, 15.546], [3.29, 10.436, 24.084], [8.537, 1.085, 23.671], [8.554, 7.44, 19.917], [5.032, 4.868, 22.288], [-0.213, 5.2, 24.092], [6.787, 9.006, 22.55], [3.325, 4.547, 18.793], [-0.216, 7.64, 24.017], [5.03, 7.595, 22.071], [3.269, 3.361, 20.467], [6.822, 4.78, 18.884], [5.042, 10.124, 22.268], [1.537, 7.599, 22.067], [6.823, 1.076, 20.563], [3.543, 3.776, 16.746], [6.782, 2.382, 24.055], [-0.211, 10.437, 24.084], [-0.214, 2.381, 24.045], [8.557, 2.173, 19.978], [3.289, 9.007, 22.547], [6.782, 7.64, 24.026], [1.212, 7.032, 16.563], [-0.132, 6.202, 20.058], [2.908, 6.49, 15.351], [5.162, 3.154, 18.801], [8.529, 7.596, 22.068], [6.791, 10.436, 24.089], [3.287, 6.096, 20.247], [1.891, 6.082, 18.238], [7.064, 3.629, 20.475], [1.536, 6.348, 23.656], [5.154, 8.296, 18.078], [6.782, 3.753, 22.581], [-0.25, 3.479, 20.46], [4.918, 7.266, 19.91], [8.534, 6.347, 23.658], [8.079, 8.732, 18.21], [6.784, 8.774, 20.426], [5.04, 1.085, 23.672], [1.54, 2.343, 22.092], [6.634, 8.424, 16.798], [8.537, 10.125, 22.266], [1.54, 1.086, 23.67], [1.756, 1.054, 17.567], [1.479, 2.086, 19.956], [1.518, 7.423, 19.921], [1.488, 3.546, 18.568], [5.223, 10.479, 14.299], [6.552, 4.188, 16.889], [4.961, 8.339, 15.244], [3.295, 9.893, 18.084], [2.239, 1.951, 11.611], [8.401, 4.772, 15.854], [5.335, 10.877, 18.594], [5.0, 5.379, 15.857], [8.044, 0.918, 18.321], [6.164, 1.962, 17.08], [6.97, 10.204, 19.298], [0.298, 7.484, 12.914], [6.987, 6.69, 16.152], [6.972, 10.354, 15.868], [2.693, 2.142, 16.327], [9.61, 10.768, 15.682], [2.433, 8.866, 15.871], [8.673, 3.5, 18.35], [4.974, 5.739, 18.323], [10.15, 10.302, 17.808]]}, "notes_on_the_results": {"known_limit": "Where our DFT code holds a lanthanide's 4f shell in the core, it uses pslibrary's PAW files with an added f projector. That projector was set by agreement with VASP, so a repeat in VASP isn't wholly independent. "}, "run_times": ["melt and quench of 2 cells with the learned potential PET-MAD, 64 runs (164 atoms): 3,313 to 5,301 s each on 4 vCPUs (AMD EPYC, Intel Xeon).", "r²SCAN relaxation in our DFT code, 128 runs (164 atoms): 157 to 1,051 s each on 16 vCPUs (AMD EPYC, Intel Xeon).", "HSE06 single point in our DFT code, 4 runs (164 atoms): 526 to 1,251 s each on 16 vCPUs (AMD EPYC, Intel Xeon)."]}